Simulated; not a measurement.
{"formula": "AgBi6O4(AsO4)4", "space_group": "P-1", "property": "refractive index and optical absorption", "method": {"name": "r²SCAN by independent particles, moved to HSE06's gap, without excitons, local fields, phonons or spin–orbit coupling", "program": "dft", "known_error": "We have no test on magnets, and in our tests on 54 other crystals with direct gaps over 1.2 eV, it missed the refractive index measured below the gap by 3% on average."}, "notes": ["The onsets share the error of HSE06's gap. We have no test on such magnets, and in our tests on 44 magnetic insulators of 3d metals HSE06 missed the measured gap by 0.7 eV on average.", "Coordinates of k are in the reciprocal axes of the conventional cell.", "The remaining notes are on the crystal's structure and ground state.", "r²SCAN can choose the wrong magnetic order, or give one to a crystal that really has none."], "caution": "The crystal's structure or ground state is in some doubt; see the notes after the results.", "structure": {"cell": {"a": 7.044, "b": 7.672, "c": 9.48, "alpha": 105.56, "beta": 95.73, "gamma": 111.47}, "sites": [["Ag", "1a", 0, 0, 0], ["Bi", "2i", 0.1985, 0.7146, 0.6749], ["Bi", "2i", 0.3475, 0.1354, 0.5144], ["Bi", "2i", 0.4275, 0.7819, 0.0697], ["As", "2i", 0.0607, 0.2643, 0.7696], ["As", "2i", 0.3438, 0.393, 0.243], ["O", "2i", 0.0698, 0.8162, 0.4115], ["O", "2i", 0.1062, 0.2162, 0.2363], ["O", "2i", 0.094, 0.8262, 0.117], ["O", "2i", 0.1584, 0.5152, 0.8333], ["O", "2i", 0.2499, 0.1768, 0.7581], ["O", "2i", 0.3491, 0.9059, 0.8914], ["O", "2i", 0.3736, 0.3454, 0.0648], ["O", "2i", 0.3442, 0.6192, 0.313], ["O", "2i", 0.4487, 0.9638, 0.6257], ["O", "2i", 0.4624, 0.6163, 0.6409]], "relaxed_in": "r²SCAN", "starting_structure": "a guess, made by putting other elements into another crystal's structure, and relaxing or resizing it with learned potentials"}, "values": {"refractive_index_at_long_wavelengths": 2.13, "electronic_permittivity": 4.55, "refractive_index_at_589_nm": 2.41, "refractive_index_at_589_nm_by_polarisation": {"at 49° from a": 2.23, "nearly perpendicular to the ab plane": 2.47, "at 28° from b": 2.51}, "birefringence_at_long_wavelengths": 0.076, "birefringence_at_589_nm": 0.279, "abbe_number": null, "onset_of_direct_absorption_at_1_per_μm_eV": 2.05, "onset_above_band_gap_eV": 0.16, "onset_of_direct_absorption_at_10_per_μm_eV": 5.19, "direct_absorption_at_589_nm_per_μm": 3.1, "efficiency_of_an_ideal_solar_cell_0.5_μm_thick_by_direct_absorption_percent": 19.3}, "ground_state": {"method": "r²SCAN", "program": "dft", "energy_above_hull_meV_per_atom": 0, "magnetic_order": "ferromagnetic", "kind_of_order_is_decided_in_this_method": false}, "notes_on_the_results": {"notes": ["Every transition is moved up by 0.92 eV, which makes the least direct gap 2.05 eV, as in HSE06. The band gap in HSE06 is 1.89 eV, and without a phonon or the flip of a spin nothing is absorbed between the two.", "The transition across r²SCAN's least direct gap, at a point near k = (−0.33, 0.08, 0.31), is weak: its Kane energy 2|p|²/m is 0.02 eV, as a mean over polarisations. No transition at that point up to 3.0 eV higher has a mean Kane energy of 1 eV.", "The polarisations' onsets lie close together: their spread, from where one reaches 1 per μm to where all do, is 0.08 eV.", "Up to 9 eV, the mean ε₂, smoothed by 0.1 eV, has peaks of 0.93 at 2.5 eV, 0.53 at 4.1 eV and 6.3 at 6.9 eV.", "Light of 589 nm lies above the direct gap, so the index there is the real part of a complex one, which we haven't tested and which can change fast with the wavelength. The mean index doesn't rise from 656 nm to 486, where it is 2.26 and 2.17, so it has no Abbe number.", "Sunlight (AM1.5G) offers 17.1 mA/cm² above the band gap of 1.89 eV, of which a film 500 nm thick on a mirror, with no reflection at its front, absorbs 13.2 by direct transitions. With only the radiative loss of a perfect absorber with that gap, a film's efficiency would be 19.3%.", "In a magnet one shift for all transitions is crude, and those within an ion's own shell, which colour many such crystals, are missing. Local fields, which are strong in a molecule or a molecular ion, would lower the index most along its bonds, and can halve the birefringence. If p, d or f levels of Bi form a band edge, spin–orbit coupling mixes them, which can brighten a weak or forbidden transition, though not one that parity forbids.", "The remaining notes are on the crystal's structure and ground state.", "The magnetic order is undecided, since the lowest states are too close to rank with confidence. The spins lie 7.0 Å or more apart and hardly couple, so they would be paramagnetic at all but the lowest temperatures.", "The gap depends on the order: in r²SCAN and on the same k-points, another state, with opposed spins and no net moment, has a gap that is 0.09 eV wider.", "Without a U, the gap in r²SCAN of a compound with moments on an open d shell can be several times too narrow."]}, "run_times": {"this_property": ["HSE06 single point with band energies (31 atoms, 18 k-points, bands at 9 k-points, spin-polarised): 89 s on 16 vCPUs (AMD EPYC).", "r²SCAN single point with independent-particle optics (31 atoms, 96 k-points, 48-point k-mesh for the optics, 240 bands, k·p interpolation between the k-points, spin-polarised): 2.8 min on 16 vCPUs (AMD EPYC).", "r²SCAN single point with independent-particle optics (31 atoms, 96 k-points, 1 k-point for the optics, 40 empty bands, spin-polarised): 2.1 min on 16 vCPUs (AMD EPYC).", "Together these used 1.7 vCPU-hours."]}}